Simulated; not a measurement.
{"formula": "HfNb2C3", "space_group": "Immm", "property": "optical response and colour of a metal", "method": {"name": "r²SCAN", "program": "dft", "known_error": "In our tests on 21 metals, its reflectance near 633 nm missed the measured one by 4 percentage points in the median, but by 19 to 28 in copper, TiN and AuAl₂, and in an earlier test by 38 in VN."}, "notes": ["The spectrum is that of independent particles, without local fields or spin–orbit coupling. The free electrons' damping isn't calculated, but taken as 0.1 eV. The transitions between bands are smeared by 0.1 eV, and their lifetimes, which would smooth peaks and dips, are left out.", "A reflectance is a flat surface's at normal incidence, and the colour is that of its mirror reflection in daylight. They and ε are means over polarisations. The film is free-standing and has that mean ε, and the sunlight is AM1.5G. The sphere is far smaller than the wavelength, and a value for a range is a mean over photon energy. The dip is the lowest clear local minimum from 390 to 750 nm, and its place is only rough.", "The lowest plasmon is taken as the first energy at which ε₁ rises through zero with an ε₂ under 2, or under 5 if that zero is sharp. The strongest peak of energy loss can lie far higher. Over 8 eV ε₁ often grazes zero, so the plasmon can be many eV wide, and another zero could have counted. Its energy hasn't been tested against measurement."], "structure": {"cell": {"a": 3.204, "b": 4.529, "c": 9.607}, "sites": [["Hf", "2a", 0, 0, 0], ["Nb", "4i", 0, 0, 0.3348], ["C", "2d", 0.5, 0, 0.5], ["C", "4j", 0.5, 0, 0.1687]], "relaxed_in": "r²SCAN", "starting_structure": "a calculated one from the Alexandria database"}, "values": {"unscreened_plasma_energy_of_free_electrons_eV": 6.11, "least_unscreened_plasma_energy_over_polarisations_eV": 5.37, "polarisation_of_plasmon_and_onset": "along b", "lowest_plasmon_eV": 11.02, "interband_onset_eV": null, "reflectance_percent": {"450 nm": 31, "550 nm": 31, "633 nm": 39, "650 nm": 42}, "permittivity_at_633_nm": {"ε1": -0.37, "ε2": 7.9}, "dip_in_reflectance": {"wavelength_nm": 500, "reflectance_percent": 30}, "interband_ε2": {"0.5 eV": 28, "0.75 eV": 34, "1 eV": 19, "1.25 eV": 13, "1.5 eV": 9.4, "2 eV": 7.3, "3 eV": 7.8, "5 eV": 12}, "plasmonic_quality_−ε1/ε2_at_633_nm": 0.05, "colour_CIELAB": {"L*": 64, "a*": 7, "b*": 2, "C*": 8}, "sunlight_absorbed_by_an_opaque_piece_percent": 44, "daylight_through_a_10_nm_film_percent": 50, "width_of_hyperbolic_range_eV": 0.0, "absorption_of_a_small_sphere_in_water_um2_per_um3": {"400 to 700 nm": 16, "700 to 1350 nm": 9.0}, "mean_interband_ε2_from_800_to_2500_nm": 20}, "ground_state": {"method": "r²SCAN", "program": "dft", "energy_above_hull_meV_per_atom": 3, "magnetic_order": "none"}, "notes_on_the_results": {"notes": ["The free electrons' plasma energy is 6.11 eV (6.2 along a, 6.7 along b and 5.4 along c). The plasmon is given for light polarised along b, where the crystal conducts best. That polarisation's ε₁ first rises through zero at 1.93 eV, but with an ε₂ of 7.6 that is too damped to count as a plasmon. The lowest zero that is sharp, or has little loss, is the plasmon at 11.02 eV.", "Up to 8 eV, the mean ε₂ of the transitions between bands has a local peak of 19 at 4.3 eV. For light polarised along b, the ε₂ of the transitions between bands is already over 1 at 0.3 eV, the lowest energy that is looked at, so no onset is given. A clear window, in which it stays under 1 just above the plasmon, is looked for only where the plasmon lies under 5 eV.", "At 633 nm, by axis, ε is 1.1 + 7.6i along a, 0.35 + 7.5i along b and −2.5 + 8.4i along c. Depending on the polarisation, it reflects 35% along a, 36% along b and 47% along c, a contrast of 12 points.", "Between 0.5 and 5 eV, a small sphere of it in water absorbs with its most prominent peak at 1.91 eV, where its cross-section for each volume is 22 μm² per μm³ and ε is −3.3 + 8.8i for the polarisation that absorbs most. By 5 eV that cross-section has risen further, to 40. The sphere's plasmon needs ε₁ near −3.5 and a small ε₂.", "From 4.42 eV to 5.81 eV, ε₁ is negative for one polarisation and positive for another, and that is the widest of several such stretches. But to count as hyperbolic it has to be larger in size than ε₂ in both, and no such range is 0.05 eV wide. Within that stretch it comes nearest at 4.60 eV, where ε is 0.53 + 16i along a, 0.77 + 13i along b and −0.87 + 15i along c."]}, "run_times": {"this_property": ["r²SCAN single point with independent-particle optics (6 atoms, 960 k-points, 39 empty bands): 11 min on 4 vCPUs (AMD EPYC)."]}}